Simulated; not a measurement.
{"formula": "Cs3Pu(PO4)2", "space_group": "C2/m", "property": "relaxed structure and formation energy", "method": {"name": "r²SCAN", "program": "dft", "known_error": "On compounds of Pa to Cm in our tests, with or without rVV10, it missed over 50 measured formation enthalpies by 0.07 to 0.08 eV per atom and 147 volumes by 2.2% on average."}, "notes": ["A learned potential took the relaxation's first steps, and DFT finished it. No distortion of lower symmetry was looked for, except any that an order of spins or orbitals brings, so the crystal may be unstable against one.", "The values with spin–orbit coupling rest on a further run, with no atom moved and the spins started along c. All the others leave it out. With Pa to Cm we haven't tested the coupling's effect on the formation energy against measurement, and it can differ much between functionals and between programs.", "The hull is built from a list of measured and predicted phases of these elements, in the same method. Most of those were relaxed by a learned potential and then loosely by DFT, which in a few left the potential's cell as it was.", "In our tests the cohesive energies of Th to Cm missed by up to 1 eV per atom.", "The density takes Pu's mass number as 244.", "A label such as Cs1 counts that element's sites, in the structure's order.", "A partly filled 5f shell has several states in r²SCAN, and a calculation can end in one that is up to 0.1 eV per atom above the lowest, with another gap and another ranking of the magnetic orders. An order of the 5f electrons can distort a crystal far more here than it really does: in our tests it strained a cubic one by 3.5%.", "The moments on plutonium are the spins alone, without the orbital moment, which opposes the spin and is usually as large or larger. The real moments on plutonium, and their order, may be quite different, or they may vanish. With five 5f electrons plutonium's real moment is about 1 μB at most, and with six it is zero, so a larger spin here doesn't mean a larger real moment.", "Plutonium has no stable isotope, so this crystal is radioactive.", "With spin–orbit coupling a gap in r²SCAN is usually too narrow, so it needn't be nearer the real one than the gap without.", "r²SCAN can choose the wrong magnetic order, or give one to a crystal that really has none."], "caution": "Some of these results are doubtful; see the notes after them.", "structure": {"cell": {"a": 10.277, "b": 5.879, "c": 8.554, "beta": 90.35}, "sites": [["Cs", "2a", 0, 0, 0], ["Cs", "4i", 0.3271, 0, 0.2353], ["Pu", "2c", 0, 0, 0.5], ["P", "4i", 0.3378, 0, 0.7159], ["O", "4i", 0.2002, 0, 0.6396], ["O", "4i", 0.3265, 0, 0.8932], ["O", "8j", 0.0868, 0.2847, 0.3382]], "relaxed_in": "r²SCAN", "before_relaxation": {"source": "a calculated one from the Alexandria database", "space_group": "P-3m1", "cell": {"a": 5.942, "c": 8.699}, "sites": [["Cs", "1a", 0, 0, 0], ["Cs", "2d", "1/3", "2/3", 0.2327], ["Pu", "1b", 0, 0, 0.5], ["P", "2d", "1/3", "2/3", 0.7138], ["O", "2d", "1/3", "2/3", 0.8905], ["O", "6i", 0.1897, 0.8103, 0.653]]}}, "values": {"formation_energy_eV_per_atom": -2.693, "energy_above_hull_meV_per_atom": 0, "cohesive_energy_eV_per_atom": 5.18, "band_gap_eV": 1.2, "gap_is_direct": true, "least_direct_gap_eV": 1.2, "density_g_per_cm3": 5.35, "volume_Å3_per_atom": 18.46, "magnetic_order": "ferromagnetic", "kind_of_order_is_decided_in_this_method": false, "net_moment_μB_per_formula_unit": 5.0, "formation_energy_with_spin_orbit_eV_per_atom": -2.685, "band_gap_with_spin_orbit_eV": 1.06, "dimensions_of_bonding": 3, "is_polar": false, "nearest_neighbours_Å": {"P–O": 1.52, "Pu–O": 2.35, "Cs–O": 2.93}, "neighbours": {"Cs1": "12 O at 3.45 to 3.72 Å", "Cs2": "9 O at 2.93 to 3.51 Å [2 more O at 3.70 to 3.73 Å]", "Pu": "6 O (4 at 2.35 and 2 at 2.37 Å) [PuO₆ octahedron]", "P": "4 O (1 at 1.52, 1 at 1.55 and 2 at 1.56 Å)", "O1": "1 P at 1.55 Å, 1 Pu at 2.37 Å and 4 Cs (2 at 3.14, 1 at 3.70 and 1 at 3.72 Å)", "O2": "1 P at 1.52 Å and 6 Cs (1 at 2.93 and 5 at 3.48 to 3.55 Å)", "O3": "1 P at 1.56 Å, 1 Pu at 2.35 Å and 3 Cs (1 at 3.08, 1 at 3.12 and 1 at 3.45 Å)"}, "shortest_distances_of_other_pairs_Å": {"Cs–P": 3.42, "Cs–Cs": 3.91}, "lowest_mixture_of_other_formulas": [{"formula": "Cs3PO4", "space_group": "Pnma", "share_of_atoms": 0.571, "formation_energy_eV_per_atom": -2.348, "structure_is_from": "the Materials Project"}, {"formula": "PuPO4", "space_group": "P2_1/c", "share_of_atoms": 0.429, "formation_energy_eV_per_atom": -3.099, "structure_is_from": "the Materials Project"}], "energy_above_that_mixture_meV_per_atom": -23}, "notes_on_the_results": {"notes": ["The lowest orders that were compared lie within 1 meV per magnetic atom of each other, so in this method the crystal would order only below about 10 K, if at all, unless other pairs of spins couple more strongly.", "The crystal's relaxation began in space group P-3m1 with 14 atoms in the primitive cell, and didn't keep that symmetry.", "Through its 6 O, Pu shares corners with 6 P. Through its 4 O, P shares corners with 3 Pu. That count leaves out Cs.", "The formation energy is relative to bcc Cs, distorted δ-Pu (not its usual form, antiferromagnetic in r²SCAN, unlike the real metal), black P (measured enthalpies usually start from red P or else from white P, which lies higher) and O₂ molecules.", "No other structure of this formula was found to lie lower.", "The magnetic order is undecided, since the lowest states are too close to rank with confidence.", "The starting structure's symmetry leaves electrons in a partly filled degenerate level, so strains that split it were tried too, and led to this state.", "Spin–orbit coupling, which the search of orders leaves out, splits an f shell's levels by itself, so the real crystal may gain nothing by distorting.", "The band gap is direct, at the zone-boundary point k = (0.5, 0.5, −0.5). Both edges of the gap belong to the majority spin. The valence bands are as high at the zone-boundary point k = (0.5, 0.5, 0), to within 0.01 eV. The conduction bands are as low at a point near k = (0, 0.51, 0.5), to within 0.01 eV. r²SCAN puts the filled 5f levels of plutonium too high and the empty ones too low, so the real gap may be much wider than r²SCAN's, as it was by 1.5 to 2 eV in our tests of three dioxides. Here k is in the reciprocal axes of the conventional cell."]}, "run_times": {"relaxation_and_ground_state": ["The learned potential PET-OMat, first guess at the structure, which DFT may not use (14 atoms): 8 s on 4 vCPUs (AMD EPYC).", "r²SCAN single point, 8 runs (14 atoms, spin-polarised): from 39 s to 1.8 min (both of those: 75 k-points, light settings) on 4 vCPUs (Intel Xeon), summing to 7.9 min.", "r²SCAN single point, 11 runs (spin-polarised): from 13 s (28 atoms, 24 k-points, light settings) to 2.2 min (28 atoms, 96 k-points) on 16 vCPUs (Intel Xeon), summing to 9.1 min.", "r²SCAN relaxation, 3 runs (spin-polarised): from 1.9 min (14 atoms, 36 k-points, 14 steps) to 6.2 min (28 atoms, 24 k-points, 11 steps) on 16 vCPUs (Intel Xeon), summing to 12 min.", "r²SCAN single point with band energies, 2 runs (14 atoms, 180 k-points, spin-polarised): 63 s (bands at 45 k-points) and 65 s (bands at 89 k-points) on 16 vCPUs (Intel Xeon).", "r²SCAN single point with band energies (14 atoms, 24 k-points, bands at 17 k-points, spin-polarised): 1.7 min on 4 vCPUs (Intel Xeon).", "r²SCAN+SOC single point with band energies, 2 runs (14 atoms, 24 k-points): 1.9 min (bands at 17 k-points) and 12 min (with a search for the band edges over many further k-points) on 16 vCPUs (Intel Xeon).", "Together these used 10 vCPU-hours."]}}